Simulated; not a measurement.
{"reaction": "SeMe2 → SeMe + Me", "what": "Loss of Me from dimethylselenium as a radical, in the gas", "ligands": {"Me": "methyl"}, "about": "Each species is calculated as one uncharged molecule in vacuum, in its lowest form found, whatever its form in a real solid, liquid or vapour. Molecules are chosen to fill series, and some have never been made.", "series": ["Loss of Me from MMe2 as a radical, in the gas", "Loss of X from SeMeX as a radical, in the gas", "Loss of X from SeX2 as a radical, in the gas", "Loss of Me from SeMeZ as a radical, in the gas"], "method": {"program": "The DFT code, in Gaussian basis sets, with all electrons and scalar relativity (X2C).", "structures": "Shapes, conformers and spins were searched with the learned potential OrbMol-v2. The lowest few of each spin were then relaxed in PBE0-D3(BJ), which also gave the harmonic vibrations. That used x2c-TZVPPall on C and H, and the energies' basis on other atoms.", "energies": "Single points on those structures, each with a search for lower electronic states, in x2c-TZVPPall (quadruple zeta from K on) with added diffuse functions, and with no counterpoise correction. Open shells are unrestricted, and so is a singlet where that lowers it. Each species has the spin that is lowest in ωB97M-V, which is the main method. ωB97M(2) is a double hybrid.", "CCSD(T)": "On restricted Hartree–Fock orbitals, in x2c-TZVPPall, plus MP2's change on going to x2c-QZVPPall with added diffuse functions. Hf to Hg instead have cc-pwCVTZ-PP and cc-pwCVQZ-PP, with core potentials. The valence is correlated, with any shells just under it, and the rest is frozen. It isn't extrapolated to a complete basis.", "thermal_terms": "An ideal gas at 1 bar, of rigid rotors with PBE0-D3(BJ)'s unscaled harmonic vibrations. The entropy of modes under about 100 cm⁻¹ is damped by Grimme's formula. Only one conformer counts, so entropies and free energies of floppy molecules are rough. All the methods share these terms, and the spin–orbit shift.", "charges_and_bond_orders": "Intrinsic charges and spin populations come from the DFT code's own form of intrinsic atomic orbitals, and bond orders are Wiberg–Mayer indices in similar orbitals.", "spin_orbit_coupling": "Only degenerate radicals' first-order lowering is counted, from their PBE0 orbitals, or for a free atom from the DFT code's built-in PBE atom."}, "check_against_measurements": "On 36 measured main-group bond enthalpies (nearly all to H, halogens or alkyls, and none of them to Ga or In), ωB97M-V is off by a mean of 10 kJ/mol (3.1%), and passes the marks that were set beforehand. Its changes between like molecules are 18% off, and 40 of the 40 clear ones have the right sign. The other methods' mean errors are PBE0-D3(BJ) 4.7% on 39, r²SCAN-D4 5.4% on 39, ωB97M(2) 3.3%, CCSD(T) 3.3% on 38. Cases that the two ωB97M functionals were probably fitted to don't count for those.", "check_of_the_search": "Of 139 random reactions that were searched again, with 2.5 times the effort and other random starts, 0 of 263 species and 2 of 32 saddles came out over 4 kJ/mol lower. The largest fall in a barrier was 41 kJ/mol (13%). The reaction enthalpies moved by a mean of 0.1 kJ/mol (0.04%). That leaves out 1 whose repeat hadn't ended.", "products_less_reactants": {"enthalpy_at_298_K_kJ_per_mol": {"ωB97M-V": 257.3, "PBE0-D3(BJ)": 257.8, "r²SCAN-D4": 241.9, "ωB97M(2)": 266.2, "CCSD(T)": 259.5}, "agreement": "The 5 values agree on its sign. They span 24 kJ/mol, or 9% of ωB97M-V's.", "its_parts_kJ_per_mol": {"ωB97M-V electronic energy": 287.0, "spin–orbit shift": -10.4, "PBE0-D3(BJ) zero-point energy": -24.9, "heating to 298 K": 5.5}, "PBE0-D3(BJ)_entropy_at_298_K_J_per_mol_K": 149, "ωB97M-V_Gibbs_energy_at_1_bar_kJ_per_mol": {"298 K": 213, "500 K": 182, "700 K": 151}, "D3(BJ)_dispersion's_part_of_PBE0's_value_kJ_per_mol": 6.2}, "the_broken_bond_in_PBE0-D3(BJ)": {"ligand": "Me", "distances_Å": {"Se–C": 1.94}, "bond_order": 1.02, "relaxed_force_constant_N_per_m": 267, "ligand's_intrinsic_charge_e": -0.07, "ligand's_Bader_charge_e": -0.09, "electronic_energy_to_part_the_unrelaxed_fragments_kJ_per_mol": 316, "their_relaxation_afterwards_kJ_per_mol": {"the rest": 0, "the ligand": -28}}, "ceilings_on_the_rate": {"method": "A rough ceiling, as no path was searched: the equilibrium constant, times the rate at which the two products would rejoin if every collision of hard spheres 5 Å across did so, and at most kT/h. A barrier to rejoining, a change of spin or the need to line up makes the real rate lower, perhaps by powers of ten. It's the forward rate alone, in the high-pressure limit, so a small molecule at a reactor's pressure can be far slower, and a surface far faster. The rates aren't checked against measurements, and an error of 10 kJ/mol changes one 8-fold at 300 °C. The methods share their entropies, whose error can be tenfold too, and isn't in the spread.", "200 °C": {"log10_of_the_rate_per_s": {"ωB97M-V": -10.5, "PBE0-D3(BJ)": -10.6, "r²SCAN-D4": -8.8, "ωB97M(2)": -11.5, "CCSD(T)": -10.8}, "spread_across_methods_in_powers_of_ten": 2.7, "in_ωB97M-V": {"set_by": "the products' parting", "ΔH_kJ_per_mol": 258, "log10_of_the_prefactor_of_exp(−ΔH/RT)_per_s": 18.0}}, "300 °C": {"log10_of_the_rate_per_s": {"ωB97M-V": -5.6, "PBE0-D3(BJ)": -5.6, "r²SCAN-D4": -4.2, "ωB97M(2)": -6.4, "CCSD(T)": -5.8}, "spread_across_methods_in_powers_of_ten": 2.2, "in_ωB97M-V": {"set_by": "the products' parting", "ΔH_kJ_per_mol": 259, "log10_of_the_prefactor_of_exp(−ΔH/RT)_per_s": 18.0}}, "400 °C": {"log10_of_the_rate_per_s": {"ωB97M-V": -2.1, "PBE0-D3(BJ)": -2.1, "r²SCAN-D4": -0.9, "ωB97M(2)": -2.8, "CCSD(T)": -2.3}, "spread_across_methods_in_powers_of_ten": 1.9, "in_ωB97M-V": {"set_by": "the products' parting", "ΔH_kJ_per_mol": 258, "log10_of_the_prefactor_of_exp(−ΔH/RT)_per_s": 17.9}}}, "species": [{"species": "SeMe2", "name": "dimethylselenium", "formula": "C2H6Se", "spin": "singlet", "starts_relaxed": {"by the learned potential": 16, "by DFT, until clearly higher": 1}, "in_PBE0-D3(BJ)": {"bonds_to_the_centre": [{"ligand": "Me", "count": 2, "distances_Å": {"Se–C": 1.939}, "bond_order": 1.02, "relaxed_force_constant_N_per_m": 267, "ligand's_intrinsic_charge_e": -0.07}], "angles_degrees": {"C–Se–C": [97]}, "centre's_charge_e": {"intrinsic": 0.15, "Bader": 0.18}, "dipole_moment_D": 1.46, "highest_filled_level_eV": -6.0, "orbital_gap_eV": 5.81, "zero_point_energy_kJ_per_mol": 195.4, "entropy_at_298_K_J_per_mol_K": 299, "strongest_harmonic_infrared_bands_[cm⁻¹,km/mol]": [[925, 10], [979, 15], [1464, 28], [3063, 41], [3156, 10]], "atoms_Å": "Se 0.000 0.000 0.000; C -1.216 1.236 0.868; H -1.281 2.164 0.303; H -0.809 1.442 1.856; H -2.201 0.783 0.971; C -0.981 -0.153 -1.666; H -1.974 -0.562 -1.485; H -1.053 0.818 -2.152; H -0.421 -0.835 -2.304"}}, {"species": "SeMe", "name": "methylselenium", "formula": "CH3Se", "spin": "doublet", "⟨S²⟩_in_ωB97M-V": 0.753, "starts_relaxed": {"by the learned potential": 16, "by DFT, until clearly higher": 3}, "in_PBE0-D3(BJ)": {"bonds_to_the_centre": [{"ligand": "Me", "count": 1, "distances_Å": {"Se–C": 1.932}, "bond_order": 1.06, "relaxed_force_constant_N_per_m": 264, "ligand's_intrinsic_charge_e": -0.04}], "centre's_charge_e": {"intrinsic": 0.04, "Bader": 0.06}, "centre's_intrinsic_spin_population": 0.99, "dipole_moment_D": 1.49, "highest_filled_level_eV": -6.3, "orbital_gap_eV": 2.54, "zero_point_energy_kJ_per_mol": 92.3, "entropy_at_298_K_J_per_mol_K": 254, "strongest_harmonic_infrared_bands_[cm⁻¹,km/mol]": [[520, 29], [1366, 6], [1459, 12], [3056, 5], [3144, 7]], "atoms_Å": "Se 0.000 0.000 0.000; C -0.362 -0.458 -1.841; H -1.317 -0.046 -2.160; H 0.434 0.002 -2.432; H -0.327 -1.535 -1.984"}}, {"species": "Me", "name": "methyl radical", "formula": "CH3", "smiles": "[CH3]", "spin": "doublet", "⟨S²⟩_in_ωB97M-V": 0.753}], "run_times": ["search over shapes, conformers and spins, with the learned potential OrbMol-v2, 3 runs (4 to 9 atoms): 14 to 21 s each on 4 vCPUs (AMD EPYC).", "PBE0-D3(BJ) relaxations and vibrations, in the DFT code, 3 runs (4 to 9 atoms): 14 to 91 s each on 4 vCPUs (AMD EPYC, Intel Xeon).", "single points in four functionals, with PBE0's charges and bond orders, in the DFT code, 3 runs (4 to 9 atoms): 15 to 61 s each on 4 vCPUs (AMD EPYC).", "CCSD(T) in a triple-zeta basis, and MP2 in a quadruple-zeta one, in the DFT code (9 atoms): 28 s on 8 vCPUs (AMD EPYC).", "CCSD(T) in a triple-zeta basis, and MP2 in a quadruple-zeta one, in the DFT code, 2 runs (4 to 5 atoms): 4 to 53 s each on 4 vCPUs (AMD EPYC).", "PBE0-D3(BJ) single points of the two unrelaxed fragments, in the DFT code (5 atoms): 10 s on 4 vCPUs (AMD EPYC)."]}